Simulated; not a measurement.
{"formula": "InBi", "space_group": "Immm", "property": "electric field gradients and quadrupole couplings", "method": {"name": "r²SCAN+rVV10", "program": "dft", "known_error": "In our tests on 74 crystals, 83 quadrupole couplings of various elements lay typically 10% from the measured ones, and within 25% four times in five, though small ones can be far off."}, "notes": ["The gradients are for atoms at rest. Vzz is the tensor's principal value of largest size. A coupling is the size of eQVzz/h, for the isotope's tabulated quadrupole moment Q (Stone, IAEA, INDC(NDS)-0833, 2021, and for Bi arXiv:2503.19488). The gradients are calculated with harder PAW data than usual, which can change the gradients at elements other than Bi by about a tenth.", "Spin–orbit coupling is left out, which can move the gradients at and beside In and Bi. In our tests it moved some heavy elements' by next to nothing, and Bi's in Bi₂Se₃ by over half."], "caution": "Some of these results are doubtful; see the notes after them.", "values": {"sites": {"In": {"Vzz_1e21_V_per_m2": -5.27, "asymmetry": 0.55, "isotope": "115In", "quadrupole_coupling_size_MHz": 98.3, "highest_NQR_line_MHz": 16.0}, "Bi": {"Vzz_1e21_V_per_m2": 29.4, "asymmetry": 0.84, "Vzz_axis": "along a (towards a neighbouring Bi)", "isotope": "209Bi", "quadrupole_coupling_size_MHz": 300, "highest_NQR_line_MHz": 47.0}}}, "structure": {"cell": {"a": 3.355, "b": 5.623, "c": 6.215}, "sites": [["In", "2a", 0, 0, 0], ["Bi", "2c", 0.5, 0.5, 0]], "relaxed_in": "r²SCAN+rVV10", "starting_structure": "a calculated one from the Alexandria database"}, "ground_state": {"method": "r²SCAN+rVV10", "program": "dft", "energy_above_hull_meV_per_atom": 35, "magnetic_order": "none"}, "notes_on_the_results": {"notes": ["By Löwdin's projections, Bi's p orbital along the axis of Vzz holds 0.97 electrons, and the two across it 1.08 each on average. These counts move charge from anions to cations, so they compare only between sites with like neighbours, and to about 0.03 electron. In our tests an imbalance of under 0.2 electron followed the gradient poorly.", "At In, a coarser mesh of k-points may change the gradient by up to a quarter, or by 0.04 × 10²¹ V/m² where it is small.", "Where the asymmetry is near 1, Vzz's sign and axis say little.", "The remaining notes are on the crystal's structure and ground state.", "The crystal's relaxation began in space group Pmmn with 4 atoms in the primitive cell, and ended within 0.03 Å of the higher symmetry of space group Immm.", "The crystal lies 35 meV per atom above another structure of this formula, one from the Materials Project in space group F-43m.", "Another structure of this formula, a measured one (COD 9008957) in space group P4/nmm, lies 22 meV per atom below the crystal."]}, "run_times": {"this_property": ["r²SCAN+rVV10 single point with electric field gradients, 2 runs (2 atoms, 800 eV cutoff): 21 s (7,776 k-points) and 40 s (20,736 k-points) on 16 vCPUs (AMD EPYC).", "r²SCAN+rVV10 single point (2 atoms, 3,600 k-points): 13 s on 4 vCPUs (AMD EPYC).", "Together these used 17 vCPU-minutes."]}}